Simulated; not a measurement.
{"formula": "Y2HfCo2", "space_group": "Immm", "property": "magnetic moments under pressure", "method": {"name": "r²SCAN, from cells of slightly less and more volume with the shape and atoms relaxed, at 0 K", "program": "dft", "known_error": "In our tests of r²SCAN on three strongly magnetic metals, the net moment's fall with pressure was within 12% of the measured one in two of them, but three times too small in YFe₂, and in 29 crystals whose d ln m/d ln V was 1 or more, another meta-GGA found no magnetic order in half, and typically differed by a factor of two in the rest."}, "notes": ["The values leave out spin–orbit coupling.", "The remaining notes are on the crystal's structure and ground state.", "r²SCAN puts the magnetic metals Cr, Fe and Co too low in energy beside many of their compounds, so one that has been made can seem unstable, most of all where that element is among its competing phases.", "r²SCAN can give a metal moments that are too large, or that the real one lacks, and can choose the wrong order."], "structure": {"cell": {"a": 3.821, "b": 5.714, "c": 9.353}, "sites": [["Y", "4i", 0, 0, 0.2981], ["Hf", "2b", 0, 0.5, 0.5], ["Co", "4g", 0, 0.2993, 0]], "relaxed_in": "r²SCAN", "starting_structure": "a calculated one from the Alexandria database"}, "values": {"log_moment_slope_with_log_volume": 6.51, "hydrostatic_bulk_modulus_GPa": 75.4}, "ground_state": {"method": "r²SCAN", "program": "dft", "energy_above_hull_meV_per_atom": 142, "magnetic_order": "antiferromagnetic"}, "notes_on_the_results": {"notes": ["With 2% less and more volume (steps of 0.02 in ln V), and the shape and atoms relaxed, in the same magnetic order, the pressure changes by +1.57 and −1.45 GPa, which is a bulk modulus of 75.4 GPa. Each 1% of volume changes a by 0.21%, b by 0.37% and c by 0.42%.", "The integral of the spin density's size, which is 0.52 μB per atom, changes by −13.79% when squeezed and by +12.26% when stretched, so d ln m/d ln V is 6.51."]}, "run_times": {"this_property": ["r²SCAN relaxation in a fixed cell, 9 runs (10 atoms, 486 k-points, spin-polarised): from 39 s (2 steps) to 2.9 min (3 steps) on 16 vCPUs, summing to 12 min."]}}